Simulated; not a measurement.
{"formula": "Ba2Sn3Bi2", "space_group": "C2/m", "property": "electric field gradients and quadrupole couplings", "method": {"name": "r²SCAN+rVV10", "program": "dft", "known_error": "In our tests on 74 crystals, 83 quadrupole couplings of various elements lay typically 10% from the measured ones, and within 25% four times in five, though small ones can be far off."}, "notes": ["The gradients are for atoms at rest. Vzz is the tensor's principal value of largest size. A coupling is the size of eQVzz/h, for the isotope's tabulated quadrupole moment Q (Stone, IAEA, INDC(NDS)-0833, 2021, and for Bi arXiv:2503.19488). A site's number counts its element's sites in the structure's order. The gradients are calculated with harder PAW data than usual, which can change the gradients at elements other than Bi by about a tenth.", "Spin–orbit coupling is left out, which can move the gradients at and beside Sn and Bi. In our tests it moved some heavy elements' by next to nothing, and Bi's in Bi₂Se₃ by over half."], "caution": "Some of these results are doubtful; see the notes after them.", "structure": {"cell": {"a": 12.193, "b": 5.445, "c": 7.473, "beta": 102.65}, "sites": [["Ba", "4i", 0.3489, 0, 0.2323], ["Sn", "2a", 0, 0, 0], ["Sn", "4i", 0.0992, 0, 0.4183], ["Bi", "4i", 0.3599, 0, 0.753]], "relaxed_in": "r²SCAN+rVV10", "starting_structure": "a calculated one from the Alexandria database"}, "values": {"sites": {"Ba": {"Vzz_1e21_V_per_m2": -4.47, "asymmetry": 0.1, "isotope": "137Ba", "quadrupole_coupling_size_MHz": 25.5, "highest_NQR_line_MHz": 12.8}, "Sn1": {"Vzz_1e21_V_per_m2": -25.6, "asymmetry": 0.18}, "Sn2": {"Vzz_1e21_V_per_m2": -8.42, "asymmetry": 0.25}, "Bi": {"Vzz_1e21_V_per_m2": -60.5, "asymmetry": 0.95, "Vzz_axis": "at 69° to its shortest bond (to Sn)", "isotope": "209Bi", "quadrupole_coupling_size_MHz": 617, "highest_NQR_line_MHz": 94.9}}}, "ground_state": {"method": "r²SCAN+rVV10", "program": "dft", "energy_above_hull_meV_per_atom": 94, "magnetic_order": "none"}, "notes_on_the_results": {"notes": ["By Löwdin's projections, Bi's p orbital along the axis of Vzz holds 1.30 electrons, and the two across it 1.02 each on average. These counts move charge from anions to cations, so they compare only between sites with like neighbours, and to about 0.03 electron. In our tests such counts followed large changes of a gradient, but not always those of about 10%.", "At Ba, Sn1 and Sn2, a coarser mesh of k-points may change the gradient by up to a quarter, or by 0.04 × 10²¹ V/m² where it is small.", "Where the asymmetry is near 1, Vzz's sign and axis say little."]}, "run_times": {"this_property": ["r²SCAN+rVV10 single point with electric field gradients, 2 runs (7 atoms, 800 eV cutoff): 35 s (784 k-points) and 1.9 min (1,920 k-points) on 16 vCPUs.", "r²SCAN+rVV10 single point (7 atoms, 392 k-points): 20 s on 16 vCPUs (Intel Xeon).", "Together these used 45 vCPU-minutes."]}}